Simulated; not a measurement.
{"formula": "Y6NiIn2", "space_group": "P-62m", "property": "relaxed structure and formation energy", "method": {"name": "r²SCAN", "program": "dft", "known_error": "On magnetic metals in our tests, it missed measured formation enthalpies by 0.08 eV per atom and volumes by 2% on average. Its competing phases and elements may have used any of our builds. Put on one zero, their energies agreed within 0.13 meV per atom in nine of ten, but about one magnetic run in fifty ended in another state."}, "notes": ["A learned potential took the relaxation's first steps, and DFT finished it. No distortion of lower symmetry was looked for, except any that an order of spins or orbitals brings, so the crystal may be unstable against one.", "The hull is built from a list of measured and predicted phases of these elements, in the same method. Most of those were relaxed by a learned potential and then loosely by DFT, which in a few left the potential's cell as it was.", "In our tests the cohesive energies of 22 transition metals missed by 0.4 eV per atom on average, and a compound carries its elements' errors in proportion.", "The states at the Fermi level are averaged over about 0.1 eV.", "A label such as Y1 counts that element's sites, in the structure's order.", "The formation energy is relative to hcp Y (ferromagnetic in r²SCAN, unlike the real metal; the moments lower that metal by about 40 meV per Y atom), ferromagnetic fcc Ni and tetragonal In.", "Our list of phases has no other structure of this formula, so none was compared.", "r²SCAN can give a metal moments that are too large, or that the real one lacks, and can choose the wrong order."], "structure": {"cell": {"a": 8.721, "c": 3.792}, "sites": [["Y", "3f", 0.4032, 0, 0], ["Y", "3g", 0.7629, 0, 0.5], ["Ni", "1a", 0, 0, 0], ["In", "2d", "1/3", "2/3", 0.5]], "relaxed_in": "r²SCAN", "before_relaxation": {"source": "a calculated one from the Alexandria database", "space_group": "P-62m", "cell": {"a": 8.769, "c": 3.744}, "sites": [["Y", "3f", 0.4001, 0, 0], ["Y", "3g", 0.7639, 0, 0.5], ["Ni", "1a", 0, 0, 0], ["In", "2d", "1/3", "2/3", 0.5]]}}, "values": {"formation_energy_eV_per_atom": -0.425, "energy_above_hull_meV_per_atom": 16, "cohesive_energy_eV_per_atom": 4.22, "band_gap_eV": 0.0, "states_at_fermi_level_per_eV_per_atom": 0.72, "unenhanced_sommerfeld_coefficient_mJ_per_K2_per_mol_of_atoms": 1.7, "density_g_per_cm3": 5.46, "volume_Å3_per_atom": 27.75, "magnetic_order": "ferromagnetic", "kind_of_order_is_decided_in_this_method": true, "net_moment_μB_per_formula_unit": 3.14, "dimensions_of_bonding": 3, "is_polar": false, "nearest_neighbours_Å": {"Y–Ni": 2.8, "Y–In": 3.26}, "neighbours": {"Y1": "4 In at 3.26 Å, 1 Ni at 3.52 Å and 8 Y (4 at 3.60, 2 at 3.67 and 2 at 3.79 Å)", "Y2": "2 Ni at 2.80 Å (85° apart), 2 In at 3.41 Å and 8 Y (2 at 3.58, 4 at 3.60 and 2 at 3.67 Å)", "Ni": "9 Y (6 at 2.80 and 3 at 3.52 Å)", "In": "9 Y (6 at 3.26 and 3 at 3.41 Å)"}, "shortest_distances_of_other_pairs_Å": {"Ni–Ni": 3.79, "In–In": 3.79}, "lowest_mixture_of_other_formulas": [{"formula": "Y8NiIn3", "space_group": "P6_3mc", "share_of_atoms": 0.857, "formation_energy_eV_per_atom": -0.46, "structure_is_by_analogy": true}, {"formula": "Y12Ni5In", "space_group": "Immm", "share_of_atoms": 0.143, "formation_energy_eV_per_atom": -0.321, "structure_is_from": "Alexandria"}], "energy_above_that_mixture_meV_per_atom": 16}, "notes_on_the_results": {"notes": ["The relaxed crystal is itself among the listed phases, one from Alexandria."]}, "run_times": {"relaxation_and_ground_state": ["The learned potential PET-OMat, first guess at the structure, which DFT may not use (9 atoms): 8 s on 4 vCPUs (AMD EPYC).", "r²SCAN single point, 7 runs: from 14 s (9 atoms, 160 k-points, light settings) to 83 s (9 atoms, 468 k-points, spin-polarised) on 4 vCPUs (AMD EPYC), summing to 6.0 min.", "r²SCAN single point, 5 runs (spin-polarised): from 25 s (18 atoms, 80 k-points, light settings) to 72 s (18 atoms, 198 k-points) on 16 vCPUs (AMD EPYC), summing to 4.3 min.", "r²SCAN relaxation, 3 runs (spin-polarised): from 28 s (9 atoms, 468 k-points, 4 steps) to 45 s (18 atoms, 84 k-points, 4 steps) on 16 vCPUs (AMD EPYC), summing to 1.7 min.", "r²SCAN single point with band energies, 2 runs (9 atoms, 468 k-points, bands at 108 k-points, spin-polarised): 38 to 42 s each on 16 vCPUs (AMD EPYC).", "Together these used 2.4 vCPU-hours."]}}